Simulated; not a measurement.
{"formula": "Na2CdUBr8", "space_group": "P2/m", "property": "relaxed structure and formation energy", "method": {"name": "r²SCAN+U (U = 1 eV on uranium)", "program": "dft", "known_error": "On oxides and halides of Ce and uranium in our tests, it missed measured formation enthalpies by 0.04 eV per atom on average."}, "notes": ["A learned potential took the relaxation's first steps, and DFT finished it. No distortion of lower symmetry was looked for, except any that an order of spins or orbitals brings, so the crystal may be unstable against one.", "The values with spin–orbit coupling rest on a further run, with no atom moved and the spins started along c. All the others leave it out.", "The hull is built from a list of measured and predicted phases of these elements, in the same method. Most of those were relaxed by a learned potential and then loosely by DFT, which in a few left the potential's cell as it was.", "The energies of the metals with a U, and of O₂, F₂ and Cl₂, each have a shift that is fitted to measured formation enthalpies.", "A label such as Br1 counts that element's sites, in the structure's order.", "The formation energy is relative to bcc Na, hcp Cd, uranium's fitted energy and solid Br₂.", "Our list of phases has no other structure of this formula, so none was compared.", "The moments on uranium are the spins alone, without the orbital moment, which opposes the spin and is usually as large or larger. The real moments on uranium, and their order, may be quite different, or they may vanish.", "Uranium has no stable isotope, so this crystal is radioactive.", "The formation energy isn't corrected for spin–orbit coupling.", "In our tests on UO₂, CeO₂ and CeF₃, the gap in r²SCAN+U was about 1 to 3 eV too narrow (against the measured gaps in Chen and Kaltsoyannis, J. Phys. Chem. C 126, 11426, 2022; Lukens et al., Chemical Science, 2023; and Itoh et al., Journal of Luminescence, 2009).", "r²SCAN+U can choose the wrong magnetic order, or give one to a crystal that really has none."], "caution": "Some of these results are doubtful; see the notes after them.", "values": {"formation_energy_eV_per_atom": -1.51, "energy_above_hull_meV_per_atom": 42, "band_gap_eV": 1.7, "gap_is_direct": false, "least_direct_gap_eV": 1.74, "density_g_per_cm3": 4.4, "volume_Å3_per_atom": 32.54, "magnetic_order": "ferromagnetic", "kind_of_order_is_decided_in_this_method": false, "net_moment_μB_per_formula_unit": 2.0, "band_gap_with_spin_orbit_eV": 1.62, "dimensions_of_bonding": 3, "is_polar": false, "nearest_neighbours_Å": {"Cd–Br": 2.61, "U–Br": 2.77, "Na–Br": 2.88}, "neighbours": {"Na": "6 Br (2 at 2.88, 2 at 2.95 and 2 at 3.08 Å) [NaBr₆ octahedron, angles 80 to 95°]", "Cd": "6 Br (2 at 2.61 and 4 at 2.97 Å, the nearest two 180° apart) [CdBr₆ octahedron, uneven bonds, angles 81 to 99°]", "U": "6 Br (2 at 2.77 and 4 at 2.81 Å) [UBr₆ octahedron, angles 87 to 93°]", "Br1": "1 Cd at 2.61 Å and 2 Na at 2.88 Å", "Br2": "1 U at 2.77 Å and 2 Na at 2.95 Å", "Br3": "1 U at 2.81 Å, 1 Cd at 2.97 Å and 1 Na at 3.08 Å"}, "lowest_mixture_of_other_formulas": [{"formula": "Na2UBr6", "space_group": "P-31m", "share_of_atoms": 0.75, "formation_energy_eV_per_atom": -1.713, "structure_is_by_analogy": true}, {"formula": "CdBr2", "space_group": "P6_3mc", "share_of_atoms": 0.25, "formation_energy_eV_per_atom": -1.066, "structure_is_from": "the Materials Project"}], "energy_above_that_mixture_meV_per_atom": 42}, "structure": {"cell": {"a": 6.627, "b": 8.588, "c": 6.88, "beta": 94.32}, "sites": [["Na", "2i", 0, 0.2369, 0], ["Cd", "1g", 0.5, 0, 0.5], ["U", "1h", 0.5, 0.5, 0.5], ["Br", "2m", 0.2566, 0, 0.1843], ["Br", "2n", 0.2424, 0.5, 0.164], ["Br", "4o", 0.2683, 0.2622, 0.6546]], "relaxed_in": "r²SCAN+U (U = 1 eV on uranium)", "before_relaxation": {"source": "a calculated one from the Alexandria database", "space_group": "P2/m", "cell": {"a": 6.765, "b": 8.745, "c": 6.981, "beta": 95.69}, "sites": [["Na", "2i", 0, 0.2401, 0], ["Cd", "1g", 0.5, 0, 0.5], ["U", "1h", 0.5, 0.5, 0.5], ["Br", "2m", 0.2514, 0, 0.1862], ["Br", "2n", 0.242, 0.5, 0.1643], ["Br", "4o", 0.2788, 0.2664, 0.6528]]}}, "notes_on_the_results": {"notes": ["The lowest orders that were compared lie within 1 meV per magnetic atom of each other, so in this method the crystal would order only below about 10 K, if at all, unless other pairs of spins couple more strongly.", "Through its 6 Br, Na shares edges with 2 Na, and corners with 4 Cd and 4 U. Through its 6 Br, Cd shares edges with 2 U, and corners with 8 Na. Through its 6 Br, U shares edges with 2 Cd, and corners with 8 Na.", "The Na₂UBr₆ in the mixture lies 10 meV per atom below a measured form, which is in space group P-3m1 (COD 1529663).", "The magnetic order is undecided, since the lowest states are too close to rank with confidence.", "Occupations of the f shells' natural orbitals, out of 1 for each spin, with U = 1 eV on uranium: U, majority 1.00 × 2, 0.16, 0.14, 0.07, 0.04 × 2 and minority 0.09, 0.08 × 2, 0.04 × 2, 0.02, 0.00. These 5f orbitals are found without spin–orbit coupling, which would mix them, so the real states are combinations of them.", "The electrons with a U may settle in several states, and this is the lowest that a search found in this cell.", "The band gap is indirect, from the zone-boundary point k = (0.5, 0.5, −0.5) to the zone-boundary point k = (0, 0.5, 0). Both edges of the gap belong to the majority spin. The least direct gap within one spin lies at the zone-boundary point k = (0.5, 0.5, −0.5). Here k is in the reciprocal axes of the conventional cell."]}, "run_times": {"relaxation_and_ground_state": ["The learned potential PET-OMat, first guess at the structure, which DFT may not use (12 atoms): 8 s on 4 vCPUs (Intel Xeon).", "r²SCAN+U single point, 16 runs: from 17 s (12 atoms, 16 k-points, light settings) to 1.9 min (12 atoms, 24 k-points, spin-polarised) on 4 vCPUs (Intel Xeon), summing to 12 min.", "r²SCAN+U single point, 2 runs (spin-polarised): 45 s (12 atoms, 96 k-points) and 2.0 min (24 atoms, 48 k-points) on 16 vCPUs (Intel Xeon).", "r²SCAN+U search for the lowest filling of the orbitals, 2 runs (12 atoms, 8 k-points, spin-polarised, light settings): 28 s to 2.2 min each on 4 vCPUs (Intel Xeon).", "r²SCAN+U relaxation (12 atoms, 24 k-points, spin-polarised, 8 steps): 2.2 min on 16 vCPUs (Intel Xeon).", "r²SCAN+U single point with band energies, 2 runs (12 atoms, 96 k-points, spin-polarised): 35 s (bands at 45 k-points) and 77 s (bands at 71 k-points) on 16 vCPUs (Intel Xeon).", "r²SCAN+U single point with band energies (12 atoms, 16 k-points, bands at 16 k-points, spin-polarised): 58 s on 4 vCPUs (Intel Xeon).", "r²SCAN+U+SOC single point with band energies (12 atoms, 16 k-points, bands at 16 k-points): 2.2 min on 16 vCPUs (Intel Xeon).", "Together these used 3.5 vCPU-hours."]}}